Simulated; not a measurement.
{"formula": "Cs3PmDy2Te6", "space_group": "C2/m", "property": "band gap", "method": {"name": "HSE06, without phonons or spin–orbit coupling, but for the values that name the coupling", "program": "our DFT code", "known_error": "In our tests on six semiconductors with 4f electrons in the core, HSE06's gap was narrower than the measured one, mostly an edge of absorption, by 0.35 eV on average and by up to 0.6."}, "notes": ["HSE06's band edges were sought on its k-mesh, at points where the ground state's bands lie at or near their edges, and where its own levels pointed to a narrower gap. So a place that symmetry doesn't fix is usually taken from those bands, and is only rough.", "Real 4f levels can lie within the gap, and absorb light below it.", "Coordinates of k are in the reciprocal axes of the conventional cell.", "The remaining notes are on the crystal's structure and ground state.", "Pm and Dy are calculated as trivalent, with their 4f electrons held in the core, so those moments and levels are left out. Their PAW files are pslibrary's, regenerated with an added f projector that was set by agreement with VASP.", "The ground state's values with spin–orbit coupling are our DFT code's without it, plus the changes that VASP finds in r²SCAN, since our DFT code can't add it with our PAW files that hold 4f electrons in the core."], "caution": "The crystal's structure or ground state is in some doubt; see the notes after the results.", "values": {"band_gap_eV": 1.88, "gap_type": "indirect", "valence_top_at": "Γ", "conduction_bottom_at": "zone-boundary point k = (0, 1, 0)", "least_direct_gap_eV": 2.49, "least_direct_gap_at": "near k = (0.51, 0.3, −0.45)", "band_gap_with_spin_orbit_eV": 1.58, "least_direct_gap_with_spin_orbit_eV": 2.36}, "structure": {"cell": {"a": 7.837, "b": 13.575, "c": 9.239, "beta": 106.43}, "sites": [["Cs", "2a", 0, 0, 0], ["Cs", "4g", 0, 0.3357, 0], ["Pm", "2d", 0, 0.5, 0.5], ["Dy", "4h", 0, 0.1669, 0.5], ["Te", "4i", 0.2243, 0, 0.692], ["Te", "8j", 0.2342, 0.3302, 0.6931]], "relaxed_in": "r²SCAN+rVV10", "starting_structure": "a calculated one from the Alexandria database"}, "ground_state": {"method": "r²SCAN+rVV10", "program": "our DFT code", "energy_above_hull_meV_per_atom": 2, "band_gap_eV": 1.5, "band_gap_with_spin_orbit_eV": 1.2, "magnetic_order_without_4f_moments": "none"}, "notes_on_the_results": {"notes": ["The gap with spin–orbit coupling is HSE06's, less the 0.30 eV that the coupling takes from the gap in VASP's r²SCAN on this structure. That is only an estimate, and may be too wide, since VASP's band edges weren't searched for. The least direct gap with it is estimated in the same way. The coupling can't be added in our DFT code, since our PAW files with 4f electrons in the core are only scalar-relativistic.", "The remaining notes are on the crystal's structure and ground state.", "The ground state's band edges weren't searched for again with spin–orbit coupling, so its gap with that may be too wide."]}, "run_times": {"this_property": ["Our DFT code, HSE06 single point with band energies (12 atoms, 3×3×3 k-mesh, bands at 8 k-points): 8.1 min on 16 vCPUs (Intel Xeon)."]}}